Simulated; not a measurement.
{"formula": "Rb5AuCl4", "space_group": "I4/mmm", "property": "band gap", "method": {"name": "HSE06, without phonons or spin–orbit coupling, but for the values that name the coupling", "program": "dft", "known_error": "In our tests on 150 semiconductors to which it gave 1 to 4 eV, HSE06 missed the measured gap by 0.3 eV on average, and was up to about 1 eV too narrow in ionic ones."}, "notes": ["The change that spin–orbit coupling makes to the gap is from HSE06 made self-consistent with it.", "In our tests on 16 gaps under 4 eV, HSE06 with the coupling was 0.2 eV narrower than measured on average, and it can be 1 eV narrower in an ionic crystal.", "Coordinates of k are in the reciprocal axes of the conventional cell."], "structure": {"cell": {"a": 4.672, "c": 33.035}, "sites": [["Rb", "2a", 0, 0, 0], ["Rb", "4e", 0, 0, 0.2001], ["Rb", "4e", 0, 0, 0.3974], ["Au", "2b", 0, 0, 0.5], ["Cl", "4e", 0, 0, 0.1007], ["Cl", "4e", 0, 0, 0.299]], "relaxed_in": "r²SCAN+rVV10", "starting_structure": "a calculated one from the Alexandria database"}, "values": {"band_gap_eV": 3.36, "gap_type": "direct", "valence_top_at": "zone-boundary point k = (0.5, 0, 0.5)", "conduction_bottom_at": "zone-boundary point k = (0.5, 0, 0.5)", "least_direct_gap_eV": 3.36, "band_gap_with_spin_orbit_eV": 3.29, "least_direct_gap_with_spin_orbit_eV": 3.29}, "ground_state": {"method": "r²SCAN+rVV10", "program": "dft", "energy_above_hull_meV_per_atom": 33, "band_gap_eV": 3.1, "band_gap_with_spin_orbit_eV": 3.01, "magnetic_order": "none"}, "run_times": {"this_property": ["HSE06 single point with band energies, 2 runs (10 atoms, 25 k-points): 12 s (bands at 1 k-point) and 22 s (bands at 4 k-points) on 16 vCPUs (Intel Xeon).", "HSE06+SOC single point with band energies (10 atoms, 25 k-points, bands at 1 k-point): 99 s on 16 vCPUs (Intel Xeon).", "Together these used 35 vCPU-minutes."]}}